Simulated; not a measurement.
{"formula": "RbBaNbSe4", "space_group": "P2_1/m", "property": "electric field gradients and quadrupole couplings", "method": {"name": "r²SCAN+rVV10", "program": "dft", "known_error": "In our tests on 74 crystals, 83 quadrupole couplings of various elements lay typically 10% from the measured ones, and within 25% four times in five, though small ones can be far off."}, "notes": ["The gradients are for atoms at rest. Vzz is the tensor's principal value of largest size. A coupling is the size of eQVzz/h, for the isotope's tabulated quadrupole moment Q (Stone, IAEA, INDC(NDS)-0833, 2021). A site's number counts its element's sites in the structure's order.", "The remaining notes are on the crystal's structure and ground state.", "The gap in r²SCAN+rVV10 is typically 20 to 30% too narrow, by our tests."], "caution": "Some of these results are doubtful; see the notes after them.", "values": {"sites": {"Rb": {"Vzz_1e21_V_per_m2": 0.96, "asymmetry": 0.4, "isotope": "87Rb", "quadrupole_coupling_size_MHz": 3.11, "highest_NQR_line_MHz": 1.59}, "Ba": {"Vzz_1e21_V_per_m2": -5.54, "asymmetry": 0.9, "isotope": "137Ba", "quadrupole_coupling_size_MHz": 31.6, "highest_NQR_line_MHz": 17.8}, "Nb": {"Vzz_1e21_V_per_m2": -3.4, "asymmetry": 0.35, "Vzz_axis": "at 21° to its shortest bond (to Se)", "isotope": "93Nb", "quadrupole_coupling_size_MHz": 26.3, "highest_NQR_line_MHz": 4.35}, "Se1": {"Vzz_1e21_V_per_m2": -1.91, "asymmetry": 0.34}, "Se2": {"Vzz_1e21_V_per_m2": 1.68, "asymmetry": 0.61}, "Se3": {"Vzz_1e21_V_per_m2": -1.57, "asymmetry": 0.37}}}, "structure": {"cell": {"a": 7.264, "b": 7.189, "c": 9.512, "beta": 108.55}, "sites": [["Rb", "2e", 0.2018, 0.25, 0.4226], ["Ba", "2e", 0.274, 0.25, 0.9565], ["Nb", "2e", 0.6948, 0.25, 0.7951], ["Se", "2e", 0.8728, 0.25, 0.0563], ["Se", "2e", 0.9061, 0.25, 0.6468], ["Se", "4f", 0.4803, 0.5115, 0.7433]], "relaxed_in": "r²SCAN+rVV10", "starting_structure": "a calculated one from the Alexandria database"}, "ground_state": {"method": "r²SCAN+rVV10", "program": "dft", "energy_above_hull_meV_per_atom": 0, "magnetic_order": "none"}, "notes_on_the_results": {"notes": ["By Löwdin's projections, Nb's d orbitals hold 3.95 electrons, and dxy + dx²−y² − (dxz + dyz)/2 − dz² is −0.07, with z along the axis of Vzz. These counts move charge from anions to cations, so they compare only between sites with like neighbours, and to about 0.03 electron. A positive imbalance makes Vzz more positive, but uneven p orbitals, which aren't counted, often outweigh it.", "Where the asymmetry is near 1, Vzz's sign and axis say little."]}, "run_times": {"this_property": ["r²SCAN+rVV10 single point with electric field gradients (14 atoms, 80 k-points): 14 s on 16 vCPUs (Intel Xeon).", "r²SCAN+rVV10 single point (14 atoms, 80 k-points): 30 s on 16 vCPUs (Intel Xeon).", "Together these used 12 vCPU-minutes."]}}